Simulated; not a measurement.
{"formula": "K4Ru2H7P4O18", "space_group": "P2_1/c", "property": "orbital make-up of the electronic states", "method": {"name": "r²SCAN, with Löwdin's projections of the states", "program": "our DFT code", "known_error": "In our tests on 61 crystals, our DFT code and VASP agreed within 0.05 eV on a centre and 1 point on a share nine times in ten, but another choice of orbitals often changes a share by 10 to 60% of itself, and typically moves a centre by 0.1 eV, or by 0.3 for an early metal's d and 0.7 for a metal's p."}, "notes": ["Our DFT code projects the states on free atoms' orbitals, made orthogonal by Löwdin's method, and our own script averages over energy, so counts and shares are approximate.", "A shell's centre is the mean energy of the middle 80% of its filled states, over all its element's atoms, and its marks are the means around their 10% and 90% points. Its count includes its share of the bonds, so a formally empty shell has one too.", "Energies are from the valence-band top, and states are counted down to −12 eV, or −17 for K 3p. A shell may have gaps between its marks, so its centre is a mean and needn't be a level. Weight in a distant band can pull a mark far out, and the centre too.", "The shares of the highest filled and the lowest empty state are means over any states that are degenerate with them. Those within 0.3 eV can differ, since a flatter band nearby can outweigh that state.", "The rest of the states lies in shells that aren't named, such as most elements' outer s, or in no orbital, as between the atoms. Most metals' empty p shells aren't projected on, so their neighbours' counts and shares take in part of that weight.", "The remaining notes are on the crystal's structure and ground state.", "r²SCAN can choose the wrong magnetic order, or give one to a crystal that really has none."], "caution": "Some of these results are doubtful; see the notes after them.", "values": {"filled_shells": {"K 3p": {"electrons_per_atom": 6.0, "centre_eV": -13.35, "lower_mark_eV": -13.4, "upper_mark_eV": -13.3}, "Ru 4d": {"electrons_per_atom": 6.4, "centre_eV": -2.95, "lower_mark_eV": -7.1, "upper_mark_eV": -0.5}, "H 1s": {"electrons_per_atom": 0.4, "centre_eV": -9.36, "lower_mark_eV": -11.0, "upper_mark_eV": -6.5}, "P 3p": {"electrons_per_atom": 1.1, "centre_eV": -7.19, "lower_mark_eV": -9.1, "upper_mark_eV": -4.5}, "O 2p": {"electrons_per_atom": 5.0, "centre_eV": -5.08, "lower_mark_eV": -8.8, "upper_mark_eV": -2.8}}, "shares_within_0.3_eV_of_the_valence_band_top_percent": {"Ru 4d": 75, "O 2p": 21, "P 3p": 2, "the rest": 2}, "shares_within_0.3_eV_of_the_conduction_band_bottom_percent": {"Ru 4d": 77, "O 2p": 21, "the rest": 2}, "shares_of_the_highest_filled_state_percent": {"Ru 4d": 74, "O 2p": 21, "P 3p": 2, "the rest": 2}, "shares_of_the_lowest_empty_state_percent": {"Ru 4d": 77, "O 2p": 21, "the rest": 2}, "other_spins_edge_below_the_valence_band_top_eV": 0.62, "other_spins_edge_above_the_conduction_band_bottom_eV": 1.53, "top_and_bottom_have_opposite_spins": false}, "structure": {"cell": {"a": 9.085, "b": 9.352, "c": 13.566, "beta": 131.17}, "sites": [["K", "4e", 0.1307, 0.1212, 0.2784], ["K", "4e", 0.2884, 0.7298, 0.1548], ["Ru", "4e", 0.392, 0.0329, 0.8923], ["H", "2a", 0, 0, 0], ["H", "4e", 0.0489, 0.095, 0.6296], ["H", "4e", 0.2239, 0.1207, 0.6306], ["H", "4e", 0.4798, 0.1333, 0.5972], ["P", "4e", 0.2518, 0.135, 0.0358], ["P", "4e", 0.3256, 0.7122, 0.9289], ["O", "4e", 0.0796, 0.1134, 0.0321], ["O", "4e", 0.1667, 0.645, 0.9186], ["O", "4e", 0.1796, 0.0623, 0.6676], ["O", "4e", 0.1845, 0.1022, 0.8989], ["O", "4e", 0.2537, 0.6593, 0.3346], ["O", "4e", 0.3165, 0.2097, 0.5756], ["O", "4e", 0.3986, 0.5961, 0.8847], ["O", "4e", 0.4201, 0.0291, 0.1351], ["O", "4e", 0.5, 0.7367, 0.5698]], "relaxed_in": "r²SCAN", "starting_structure": "a calculated one from the Materials Project"}, "ground_state": {"method": "r²SCAN", "program": "our DFT code", "energy_above_hull_meV_per_atom": 10, "magnetic_order": "ferromagnetic", "kind_of_order_is_decided_in_this_method": false}, "notes_on_the_results": {"notes": ["What a shell has below the lowest energy that is counted, as in the 2s bands of N, O and F, is left out, so its count can be short. That limit may run through a band here, so the marks and centres of H 1s may depend on it.", "The highest energy at which K 3p holds most of the states is −13.26 eV, and the next band begins 2.10 eV above that.", "The remaining notes are on the crystal's structure and ground state.", "The magnetic order is undecided, since the lowest states are too close to rank with confidence.", "Without a U, the gap in r²SCAN of a compound with moments on an open d shell can be several times too narrow.", "The ground state leaves out spin–orbit coupling, which is strong on Ru, and can change or remove the moments, and with them the order and any gap."]}, "run_times": {"this_property": ["Our DFT code, r²SCAN single point with density of states (70 atoms, 36 k-points, 6×6×6 k-mesh for the density of states, spin-polarised): 8.5 min on 16 vCPUs (AMD EPYC)."]}}